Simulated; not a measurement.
{"formula": "Na2CuHgCl6", "space_group": "P1", "property": "magnetic ordering temperature, exchange couplings and magnons", "method": {"name": "r²SCAN+U+rVV10 (U = 3 eV on Cu) fit to collinear orders' energies, with a classical Monte Carlo", "program": "The DFT code and UppASD 6.0.2", "known_error": "Our tests had too few crystals with such spins to give its error."}, "notes": ["The couplings are from the energies of collinear orders, with the relaxed crystal held. 18 runs were made, in cells of up to 40 atoms. The k-meshes have 12 to 24 points.", "The Curie–Weiss temperature is much rougher than an ordering temperature, and can have the wrong sign where couplings compete.", "With the same couplings, quantum spins S would have mean-field and Curie–Weiss temperatures (S + 1)/S times as large as these classical ones.", "With a U the couplings and magnons may still be too strong. Classical spins order too low, which can hide that in the temperature.", "The values leave out spin–orbit coupling.", "The remaining notes are on the crystal's structure and ground state.", "In our tests on five chlorides and bromides, the gap in r²SCAN with a U was up to 1.5 eV too narrow.", "r²SCAN+U+rVV10 can choose the wrong magnetic order, or give one to a crystal that really has none."], "caution": "Some of these results are doubtful; see the notes after them.", "structure": {"cell": {"a": 6.52, "b": 6.71, "c": 6.947, "alpha": 66.34, "beta": 63.98, "gamma": 63.95}, "sites": [["Na", "1a", 0, 0, 0], ["Na", "1a", 0.4654, 0.5222, 0.5268], ["Cu", "1a", 0.6787, 0.6825, 0.9426], ["Hg", "1a", 0.1876, 0.2014, 0.4152], ["Cl", "1a", 0.3215, 0.6038, 0.1646], ["Cl", "1a", 0.4063, 0.096, 0.6633], ["Cl", "1a", 0.5908, 0.8951, 0.1778], ["Cl", "1a", 0.767, 0.4398, 0.7423], ["Cl", "1a", 0.916, 0.2932, 0.226], ["Cl", "1a", 1.0149, 0.7896, 0.7192]], "relaxed_in": "r²SCAN+U+rVV10 (U = 3 eV on Cu)", "starting_structure": "a calculated one from the Alexandria database"}, "values": {"neel_temperature_K": null}, "ground_state": {"method": "r²SCAN+U+rVV10", "program": "dft", "energy_above_hull_meV_per_atom": 39, "magnetic_order": "antiferromagnetic"}, "notes_on_the_results": {"notes": ["The fit is too poor for any of the figures below to be given as a value. Such a misfit comes from couplings of more than two spins, from orbitals that are filled differently in different orders, or from longer couplings than could be fitted.", "They are fitted to E = −Σ J e·e over pairs of unit vectors, so a positive J favours parallel spins. There are 6 couplings, out to 7.5 Å, which take in those of longer bonds. Of the couplings, 5 are too small to tell from none, and taken as none. The fit misses the energies by 0.45 meV per spin, where those energies span 0.84 meV per spin. The spins are Cu 1.0 μB, by the orders' net moments.", "The chief couplings in meV, each with the first atom's number of such neighbours and how their spins lie: Cu–Cu +0.04 (2 at 7.14 Å, opposed).", "All of one atom's couplings add up to: Cu −0.07 meV. In such a sum each counts as positive where it favours this order. In the model, parallel spins lie 0.07 meV per spin below this order, with the structure held.", "Cooled in UppASD, the model ends in a spiral or canted state, 0.07 meV per spin below this order. In that state the Cu–Cu pairs at 7.14 Å that are opposed in this order have a mean cosine of +1.00. The gain is under twice what the fit misses its own energies by, so it doesn't show which state is really lower.", "In a classical Monte Carlo (UppASD) it is disordered even at a twenty-fifth of the 0.27 K of mean field, so no ordering temperature or magnons are given. Its couplings of over a twentieth of the strongest join the spins only into chains. The Curie–Weiss temperature is +0.27 K for these classical spins."]}, "run_times": {"this_property": ["r²SCAN+U+rVV10 single point, 18 runs (spin-polarised): from 13 s (20 atoms, 24 k-points) to 64 s (40 atoms, 12 k-points) on 16 vCPUs, summing to 8.8 min.", "UppASD, classical Heisenberg Monte Carlo temperature scan with the model's ground state (2 spins and 2 couplings per cell, supercells of some thousands of spins): 18 s on 16 vCPUs (AMD EPYC).", "Together these used 2.4 vCPU-hours."]}}